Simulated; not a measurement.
{"material": "amorphous Hf₄₈Al₂₈Si₂₄ oxide", "nominal_atomic_percent": {"Al": 9.79, "Hf": 16.78, "O": 65.03, "Si": 8.39}, "how_its_cells_were_made": "The learned potential PET-MAD-S 1.6 cooled 6 melts of about 102 atoms (starting temperature 4000 to 4500 K) at 88 to 99 K/ps, with its pressure corrected to DFT's, to 45% of their starting temperature, and then to 300 K in a few ps. VASP, in r²SCAN+rVV10 without spin, then relaxed each glass's atoms and volume at 0 K. Springs kept the hot anions from pairing. So fast a quench leaves more disorder than a real glass has, and the composition may really crystallise or unmix.", "cell": "Number 5 of 6. One cell's values scatter about the glass's.", "atoms_in_the_cell": {"Al": 10, "Hf": 17, "O": 65, "Si": 8}, "structure": {"method": "A learned potential's quench, last relaxed in r²SCAN+rVV10 by our DFT code.", "cubic_cell_side_angstrom": 10.722, "positions_angstrom": {"Al": [[10.21, 0.21, 9.5], [4.21, 2.07, 9.91], [9.64, 8.16, 0.3], [5.19, 6.25, 2.2], [6.34, 8.77, 0.6], [4.09, 8.66, 3.06], [7.06, 0.88, 10.25], [6.39, 0.31, 2.62], [0.4, 5.8, 9.54], [0.24, 3.81, 7.11]], "Hf": [[7.82, 5.99, 9.87], [6.95, 3.62, 1.58], [8.23, 3.44, 5.09], [2.24, 5.93, 4.27], [1.3, 9.52, 5.64], [9.0, 3.07, 9.43], [4.78, 4.7, 10.12], [9.02, 0.76, 6.86], [9.12, 8.42, 7.01], [5.41, 2.02, 7.15], [2.27, 4.37, 1.36], [9.98, 4.96, 2.06], [4.5, 2.93, 3.66], [2.08, 10.01, 0.02], [4.24, 10.04, 8.56], [9.59, 0.06, 3.75], [6.42, 9.6, 5.24]], "O": [[6.69, 10.51, 0.93], [1.41, 0.89, 1.46], [0.8, 5.2, 0.38], [3.8, 5.6, 0.93], [2.93, 9.37, 6.99], [2.93, 4.17, 3.44], [1.68, 2.93, 7.56], [1.28, 0.5, 9.12], [3.72, 6.85, 3.28], [7.38, 2.17, 6.63], [9.94, 2.26, 7.79], [7.69, 9.9, 6.83], [1.27, 5.25, 6.17], [3.45, 1.17, 7.97], [8.47, 0.81, 9.17], [10.6, 9.63, 0.0], [5.1, 8.04, 1.56], [6.41, 5.42, 0.62], [3.01, 8.83, 9.59], [4.96, 8.26, 7.45], [4.71, 3.35, 8.58], [10.33, 4.54, 8.64], [0.98, 5.49, 2.89], [3.65, 0.45, 10.42], [2.77, 9.64, 2.06], [9.92, 9.87, 8.09], [9.79, 4.1, 5.84], [3.3, 1.36, 3.23], [7.89, 7.87, 5.31], [1.03, 10.69, 3.85], [9.31, 1.59, 5.03], [10.33, 7.12, 1.57], [5.88, 8.98, 9.58], [6.7, 6.78, 3.1], [5.29, 0.06, 6.46], [1.78, 6.31, 8.61], [7.62, 7.46, 8.16], [0.48, 7.78, 6.79], [9.5, 8.98, 2.9], [9.79, 6.98, 9.66], [6.2, 2.03, 2.81], [8.5, 3.83, 3.0], [9.56, 1.1, 2.09], [5.25, 10.0, 3.41], [7.76, 2.31, 0.26], [9.93, 9.77, 5.57], [2.97, 3.29, 10.58], [5.68, 6.34, 9.19], [5.46, 4.48, 2.78], [2.97, 6.95, 6.17], [7.87, 7.94, 0.33], [9.25, 6.38, 3.67], [4.88, 2.99, 5.53], [0.43, 3.22, 1.95], [5.7, 1.0, 9.13], [7.57, 10.62, 3.88], [5.35, 3.0, 0.35], [10.42, 1.86, 10.48], [0.84, 7.71, 4.12], [7.34, 5.22, 5.19], [3.05, 9.06, 4.64], [7.55, 4.33, 8.88], [1.15, 0.58, 6.53], [8.86, 4.66, 0.39], [5.18, 8.06, 5.1]], "Si": [[7.66, 6.54, 4.34], [10.26, 7.61, 3.15], [0.04, 1.8, 1.32], [6.04, 7.74, 8.5], [1.83, 1.36, 7.77], [3.86, 8.37, 6.02], [1.6, 6.58, 7.06], [2.22, 0.29, 2.8]]}}, "density": {"method": "The volume that VASP's r²SCAN+rVV10 gave after the learned potential's quench.", "known_error": "It was 4% from the measured density (root mean square) in 45 oxide glasses and dense films.", "g_per_cm3": 6.15}, "thermal_conductivity": {"method": "Calculated by the harmonic theory of Allen and Feldman, in r²SCAN+rVV10 without spin, by our plane-wave PAW DFT code. That relaxed the cell's atoms again at its volume, to 0.003 eV/Å, and found its force constants by perturbation theory, at 500 eV and Γ. They were interpolated to 4×4×4 wavevectors, with the long-ranged forces of the Born charges. A mode's diffusivity sums its couplings to the others by the heat flux, and we gave that sum's delta function a Gaussian's standard deviation of 1.3 meV, which is four spacings of the lower half of the modes. The modes have Bose–Einstein statistics, and the structure is frozen at every temperature. Anharmonicity, the long free paths of sound waves, any electrons' heat and a film's interfaces are left out.", "known_error": "It usually reads low, and it failed its check on films. For about 55 bulk oxide glasses at room temperature, it gave a median 0.8 of the measured value, and 0.65 to 1.1 for eight in ten. About a quarter of those were measured as diffusivities, which we multiplied by our own heat capacities. For 19 oxide and nitride films the median was 0.8 too, but that range was 0.5 to 1.6, and it predicted the changes between one laboratory's films no better than assuming none. In–Zn and In–Ga–Zn oxides read 0.45 to 0.75, and no oxide of Hf or Zr could be checked. Other temperatures are nearly unchecked, and the cold values can be much lower still, as Si₃N₄'s was at 100 K.", "at_300_k_w_per_m_k": 0.766, "along_x_y_and_z_at_300_k_w_per_m_k": [0.788, 0.756, 0.755], "by_temperature_w_per_m_k": {"100 K": 0.337, "150 K": 0.49, "200 K": 0.609, "250 K": 0.699, "300 K": 0.766, "400 K": 0.855, "500 K": 0.907, "600 K": 0.94}}, "dielectric_response": {"method": "Perturbation theory in r²SCAN+rVV10 by our DFT code, on a shifted 2×2×2 mesh, with the ions' part from the harmonic modes at Γ. One soft mode can dominate that part in a cell.", "known_error": "These weren't themselves checked against measurements. In 356 oxide cells both constants were a median 2% above those of a method in VASP, whose static constant erred by about 25% against measured oxides. That one was 1.6 to 1.8 times too high for five of nine films with much La or Zr, and only 0.4 to 0.6 of the four highest measured constants, those of Nb₂O₅, SrTa₂O₆, LaLuO₃ and a bismuth borate.", "electronic_dielectric_constant": 3.38, "static_dielectric_constant": 11.3, "mean_born_charges_e": {"Al": 2.99, "Hf": 4.64, "O": -2.1, "Si": 3.46}}, "run_times": ["r²SCAN+rVV10 relaxation, perturbation theory with a field and Allen–Feldman sums in our DFT code (100 atoms): 556 s on 16 vCPUs (AMD EPYC)."]}